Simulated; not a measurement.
{"formula": "C13H13ClCuN2O3", "space_group": "P-1", "property": "orbital make-up of the electronic states", "method": {"name": "r²SCAN+rVV10, with Löwdin's projections of the states", "program": "our DFT code", "known_error": "In our tests on 61 crystals, our DFT code and VASP agreed within 0.05 eV on a centre and 1 point on a share nine times in ten, but another choice of orbitals often changes a share by 10 to 60% of itself, and typically moves a centre by 0.1 eV, or by 0.3 for an early metal's d and 0.7 for a metal's p."}, "notes": ["Our DFT code projects the states on free atoms' orbitals, made orthogonal by Löwdin's method, and our own script averages over energy, so counts and shares are approximate.", "A shell's centre is the mean energy of the middle 80% of its filled states, over all its element's atoms, and its marks are the means around their 10% and 90% points. Its count includes its share of the bonds, so a formally empty shell has one too.", "What a shell has below the lowest energy that is counted, as in the 2s bands of N, O and F, is left out, so its count can be short.", "Energies are from the valence-band top, and states are counted down to −12 eV. A shell may have gaps between its marks, so its centre is a mean and needn't be a level. Weight in a distant band can pull a mark far out, and the centre too.", "The shares of the highest filled and the lowest empty state are means over any states that are degenerate with them. Those within 0.3 eV can differ, since a flatter band nearby can outweigh that state.", "The rest of the states lies in shells that aren't named, such as most elements' outer s, or in no orbital, as between the atoms. Most metals' empty p shells aren't projected on, so their neighbours' counts and shares take in part of that weight.", "The remaining notes are on the crystal's structure and ground state.", "r²SCAN binds monovalent Cu in oxides too weakly against divalent Cu and the metal, by about 0.1 eV for each Cu atom in our test against measurement. So it makes Cu₂O unstable against CuO and Cu, though the real one is stable. r²SCAN binds monovalent Cu in halides too weakly against divalent Cu and the metal, by 0.3 to 0.5 eV for each Cu atom in our tests against measurement. So it makes the real CuCl, CuBr and CuI unstable, and halides with less Cu too stable.", "Without a U, the gap in r²SCAN+rVV10 of a compound with moments on an open d shell can be several times too narrow.", "r²SCAN+rVV10 can choose the wrong magnetic order, or give one to a crystal that really has none."], "caution": "The crystal's structure or ground state is in some doubt; see the notes after the results.", "values": {"filled_shells": {"N 2p": {"electrons_per_atom": 3.1, "centre_eV": -4.97, "lower_mark_eV": -8.4, "upper_mark_eV": -1.1}, "H 1s": {"electrons_per_atom": 0.7, "centre_eV": -5.73, "lower_mark_eV": -9.2, "upper_mark_eV": -3.1}, "Cu 3d": {"electrons_per_atom": 9.3, "centre_eV": -2.05, "lower_mark_eV": -4.1, "upper_mark_eV": -0.6}, "C 2p": {"electrons_per_atom": 2.7, "centre_eV": -5.26, "lower_mark_eV": -9.2, "upper_mark_eV": -1.7}, "O 2p": {"electrons_per_atom": 4.7, "centre_eV": -3.74, "lower_mark_eV": -7.7, "upper_mark_eV": -0.9}, "Cl 3p": {"electrons_per_atom": 5.7, "centre_eV": -1.91, "lower_mark_eV": -3.4, "upper_mark_eV": -0.5}}, "shares_within_0.3_eV_of_the_valence_band_top_percent": {"Cu 3d": 33, "O 2p": 23, "Cl 3p": 21, "C 2p": 10, "N 2p": 7, "H 1s": 1, "the rest": 5}, "shares_within_0.3_eV_of_the_conduction_band_bottom_percent": {"Cu 3d": 58, "O 2p": 17, "Cl 3p": 9, "N 2p": 7, "C 2p": 2, "H 1s": 1, "the rest": 6}, "shares_of_the_highest_filled_state_percent": {"O 2p": 36, "Cu 3d": 28, "Cl 3p": 17, "N 2p": 9, "C 2p": 4, "H 1s": 1, "the rest": 5}, "shares_of_the_lowest_empty_state_percent": {"Cu 3d": 58, "O 2p": 17, "Cl 3p": 9, "N 2p": 7, "C 2p": 2, "H 1s": 1, "the rest": 6}, "other_spins_edge_below_the_valence_band_top_eV": 0.12, "other_spins_edge_above_the_conduction_band_bottom_eV": 0.52, "top_and_bottom_have_opposite_spins": true}, "structure": {"cell": {"a": 7.443, "b": 9.016, "c": 11.073, "alpha": 90.14, "beta": 104.7, "gamma": 114.74}, "sites": [["N", "2i", 0.1365, 0.0405, 0.2184], ["N", "2i", 0.2308, 0.6393, 0.4925], ["H", "2i", 0.003, 0.3623, -0.0018], ["H", "2i", 0.1762, 0.4811, 0.8365], ["H", "2i", 0.1289, 0.5561, 0.3005], ["H", "2i", 0.156, 0.4093, 0.403], ["H", "2i", 0.184, 0.8257, 0.5638], ["H", "2i", 0.2538, 0.4824, 0.6269], ["H", "2i", 0.3041, 0.6835, 0.6884], ["H", "2i", 0.3243, 0.9201, 0.26], ["H", "2i", 0.3787, 0.5736, 0.3803], ["H", "2i", 0.4446, 0.4059, 0.7987], ["H", "2i", 0.4904, 0.6525, 0.6299], ["H", "2i", 0.5126, 0.0457, 0.1033], ["H", "2i", 0.4471, 0.7777, 0.0683], ["Cu", "2i", 0.0237, 0.0537, 0.6593], ["C", "2i", 0.0822, 0.1452, 0.152], ["C", "2i", 0.0844, 0.827, 0.8112], ["C", "2i", 0.1204, 0.3305, 0.9823], ["C", "2i", 0.1752, 0.2208, 0.0574], ["C", "2i", 0.1673, 0.7563, 0.4772], ["C", "2i", 0.2165, 0.3947, 0.8913], ["C", "2i", 0.2222, 0.5382, 0.3868], ["C", "2i", 0.2876, 0.0044, 0.2006], ["C", "2i", 0.3335, 0.1809, 0.0374], ["C", "2i", 0.3257, 0.6134, 0.6175], ["C", "2i", 0.3701, 0.3534, 0.8708], ["C", "2i", 0.3879, 0.0724, 0.1127], ["C", "2i", 0.4298, 0.2502, 0.9435], ["O", "2i", 0.091, 0.7859, 0.3704], ["O", "2i", 0.1432, 0.7248, 0.8559], ["O", "2i", 0.1573, 0.9177, 0.7296], ["Cl", "2i", 0.2473, 0.1646, 0.5412]], "relaxed_in": "r²SCAN+rVV10", "starting_structure": "a measured one from the Crystallography Open Database"}, "ground_state": {"method": "r²SCAN+rVV10", "program": "our DFT code", "energy_above_hull_meV_per_atom": 204, "magnetic_order": "ferromagnetic", "kind_of_order_is_decided_in_this_method": false}, "notes_on_the_results": {"notes": ["The remaining notes are on the crystal's structure and ground state.", "Its volume ends 7% smaller than in the measured structure from which it began. The calculation leaves out thermal and zero-point expansion.", "The magnetic order is undecided, since the lowest states are too close to rank with confidence."]}, "run_times": {"this_property": ["Our DFT code, r²SCAN+rVV10 single point with density of states (66 atoms, 36 k-points, 378-point k-mesh for the density of states, spin-polarised): 10 min on 16 vCPUs (Intel Xeon)."]}}